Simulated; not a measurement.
{"fragment": "Al(acac)(CH3)2", "formula": "AlC7H13O2", "abbreviations": {"acac": "acetylacetonate, C5H7O2"}, "face": "Rh(211)", "about": "Part of a network of reactions for the thermal atomic layer deposition of Rh on itself. The slab was cut from the crystal at rev-vdW-DF2's lattice (a = 3.811 Å), and is 8.4 Å thick, with its lowest 50% of atoms held. It has (111) terraces three atoms wide, between (100) steps. In rev-vdW-DF2's tests of this slab with Cl, CO and an adatom, a finer k-mesh than the energies' moved an energy of adsorption by up to 0.02 eV (1.3%), a wider cell (where the site was the same) by 0.006 eV (0.4%), and more held layers by 0.03 eV (1.7%), where the percentages are of those energies' mean size. The clean slab has no moment in rev-vdW-DF2, but r²SCAN+rVV10 has a magnetic state that is 2 meV an atom lower, which isn't used.", "method": "Plane-wave PAW DFT. rev-vdW-DF2 made the structures and vibrations, from starts that learned potentials proposed, and r²SCAN+rVV10, optB88-vdW and RPBE are single points on those structures. optB88-vdW is close kin to rev-vdW-DF2, so their agreement shows little, and RPBE has no dispersion, so it binds large fragments too weakly. A star marks what is adsorbed. Each fragment is alone in its cell on a clean face, where a film that grows is crowded and rough. Energies are electronic, with no zero-point energy unless they say so. The slab is Rh120, with its lowest 60 atoms held, in a cell of 1.78 nm² by 27.5 Å, with a dipole correction. Its k-mesh is 2×2 shifted for structures and 2×2 shifted for energies, which are extrapolated from a Gaussian smearing of 0.2 eV. Each energy had a search for lower electronic states. rev-vdW-DF2's also tested for a magnet, and the other methods have spin only where it found one. Free molecules and solids were relaxed in rev-vdW-DF2 too, in cells and meshes of their own, and each method has one cutoff for them and the slab. Atoms count as bonded within 1.22 times the sum of their covalent radii plus 0.1 Å, and hollows of different stacking aren't told apart. Wavenumbers are with the slab held still, so by the reduced mass the stretch of a bond to one of its atoms is too low, by up to about half where that atom is much the lighter.", "search": "The learned potential PET-MAD relaxed 112 starts, which were made by docking it at random sites. It then tried 96 changes to the lowest. Another learned potential relaxed 144 more starts. DFT relaxed 6 of the proposed structures. Its state came from none of those searches' starts, but from a second search or a saddle's descent.", "known_errors": ["Against 9 binding energies of H, O and small molecules on Ru, Rh and Ir, derived from measurements, the mean absolute error was 0.33 eV (29% of the mean size) in rev-vdW-DF2, 0.49 (43%) in r²SCAN+rVV10, 0.33 (29%) in optB88-vdW and 0.29 (25%) in RPBE. In rev-vdW-DF2, all of them were too strong. RPBE's error is mostly that of NH₃ and two alkanes, which it binds too weakly or not at all. In rev-vdW-DF2, 7 differences between them of over 0.2 eV (0.61 on average) were 25% off, and 100% had the right sign. So rev-vdW-DF2 missed our pass mark (0.2 eV and 25%, with differences under 50% off and 85% right in sign). Trends between faces are barely tested. No measured case had a halogen, a precursor or a large ligand, or was on Mo or a compound.", "In all 26 whole reactions that were checked against tabulated enthalpies (of metal halides, carbonyls and RuO₄), all four methods put the way from the gaseous precursor to the film too far uphill, by a mean 1.6 to 1.9 eV a molecule (47% to 57% of the mean size). Their spread doesn't show this error, and how it's shared among the steps is unknown.", "A random 75 early fragments were searched again, about three times as hard and from another seed. In rev-vdW-DF2 that found a state over 0.1 eV lower (3% of a mean formation energy) in 6 of them, by at most 0.8 eV. The larger ones among them had had about 50 to 65 starts on PET-MAD, where later ones have 112."], "first_starts_that_became_something_else_on_PET-MAD": {"Al(acac)(CH3)* + CH3*": 64, "Al(acac)* + 2 CH3*": 4, "Al(CH3C(O)CC(CH3)O)(CH3)* + CH3* + H*": 4, "Al(CH3C(O)CC(CH3)O)(CH3)2* + H*": 2, "others": 1}, "adsorption_energy_eV": {"reaction": "Al(acac)(CH3)2(g) → Al(acac)(CH3)2*", "rev-vdW-DF2": -2.24, "r²SCAN+rVV10": -2.83, "optB88-vdW": -2.16, "RPBE": 0.19, "range": "3.02 eV, 163% of their mean size (0.67 eV without RPBE)", "signs": "differ, but only by RPBE's"}, "formation_energy_eV": {"reaction": "Al(solid) + 7 CH4(g) + 2 H2O(g) → Al(acac)(CH3)2* + 9.5 H2(g)", "rev-vdW-DF2": 2.43, "r²SCAN+rVV10": 2.54, "optB88-vdW": 2.15, "RPBE": 5.99, "range": "3.84 eV, 117% of their mean size (0.39 eV without RPBE)", "signs": "agree"}, "desorption": {"about": "Whole, by detailed balance with an ideal gas, assuming that every collision sticks with no barrier, on 15 sites a nm². It may react sooner. The adsorbate's atoms vibrate harmonically on a rigid slab, with imaginary modes and those under 50 cm⁻¹ raised to that, which understates the entropy of what is loosely bound.", "°C": [200, 300, 400], "rev-vdW-DF2_zero_point_change_on_adsorbing_eV": -0.07, "free_energy_of_adsorption_at_10_Pa_eV": {"rev-vdW-DF2": [-0.79, -0.48, -0.18], "r²SCAN+rVV10": [-1.38, -1.07, -0.77], "optB88-vdW": [-0.72, -0.41, -0.1]}, "log10_rate_constant_per_s": {"rev-vdW-DF2": [-4.6, -0.5, 2.4], "r²SCAN+rVV10": [-10.9, -5.7, -2.0], "optB88-vdW": [-3.8, 0.2, 3.0], "range": [7.1, 5.9, 5.0]}, "unbound_at_this_structure_or_too_weakly_bound_for_a_rate_in": ["RPBE"]}, "in_rev-vdW-DF2": {"bonded": "Al to 4 Rh; C to 1 Rh (×4); H to 1 Rh; O to 1 Rh", "bonds_to_the_slab_Å": {"Al1–Rh(s)": [2.47, 2.6, 2.69, 2.84], "C2–Rh(s)": [2.38], "H4–Rh(s)": [1.98], "C6–Rh(s)": [2.17], "C14–Rh(s)": [2.29], "O15–Rh(s)": [2.01], "C16–Rh(s)": [2.22]}, "own_bonds_Å": {"Al1–C2": 2.05, "Al1–C6": 2.3, "C10–C14": 1.51, "C14–O15": 1.32, "C14–C16": 1.46, "C16–C18": 1.43, "C18–C19": 1.5, "Al1–O23": 1.85, "C18–O23": 1.29}, "bader_charge_e": 0.42, "bader_charges_e": {"Al1": 2.23, "C2": -0.69, "C6": -0.4, "C10": 0.02, "C14": 0.62, "O15": -1.02, "C16": -0.1, "C18": 0.74, "C19": -0.0, "O23": -1.32}, "work_function_eV": {"clean": 5.14, "with_it": 4.47}, "d_band_centre_of_the_bonded_atoms_when_clean_eV": -1.74, "largest_move_of_a_slab_atom_Å": 0.23, "wavenumbers_cm-1": "56 59 75 84 97 113 133 141 152 156 173 184 186 210 224 236 276 292 318 330 361 401 440 473 499 510 572 594 605 614 630 726 818 860 906 972 989 991 1001 1145 1198 1204 1236 1271 1294 1334 1346 1348 1375 1402 1403 1408 1410 1421 1429 1435 2619 2845 2891 2903 2921 2938 2954 2992 3006 3009 3029 3037 3058", "poses_and_their_eV_above_it_on_the_structures_mesh": [["Al to 4 Rh; C to 1 Rh (×4); H to 1 Rh; O to 1 Rh", 0.0], ["Al to 3 Rh; C to 1 Rh (×3); O to 1 Rh", 0.1], ["C to 1 Rh (×2); O to 1 Rh", 0.18], ["C to 1 Rh (×3); O to 1 Rh", 0.18]], "structure_Å": "Al1 0.00 0.00 0.97; C2 -1.55 -0.52 2.21; H3 -1.56 0.34 2.89; H4 -2.65 -0.74 2.07; H5 -1.18 -1.41 2.74; C6 1.55 -1.57 1.61; H7 1.29 -0.85 2.42; H8 0.96 -2.49 1.74; H9 2.60 -1.78 1.87; C10 4.95 3.02 2.63; H11 4.91 4.12 2.58; H12 5.81 2.67 2.05; H13 5.10 2.72 3.68; C14 3.68 2.37 2.12; O15 3.71 1.06 2.02; C16 2.43 3.12 2.20; H17 2.51 4.13 2.62; C18 1.10 2.61 2.14; C19 -0.06 3.49 2.48; H20 0.22 4.55 2.53; H21 -0.46 3.18 3.46; H22 -0.87 3.36 1.74; O23 0.84 1.37 1.88; Rh(s) -0.55 -0.20 -1.43; Rh(s) 1.84 -1.12 -0.49; Rh(s) 1.35 1.57 -0.75; Rh(s) -2.63 -0.62 0.09; Rh(s) 3.14 3.32 0.11; Rh(s) 3.79 0.69 0.04"}, "doubts": ["Some of these results are doubtful; see the notes after them."], "notes_on_the_results": {"doubts": ["In DFT 2 of its 6 starts didn't stay whole, and the lowest of those became Al(acac)(CH3)* + CH3*, so this minimum may be a high and short-lived one, whose energy is no guide to how strongly the face binds it."]}, "run_times": ["a search for a fragment's poses with the learned potential PET-MAD (143 atoms): 1,617 s on 16 vCPUs (AMD EPYC).", "relaxations with a learned potential, and not DFT (143 atoms): 33 s on one shared H100.", "rev-vdW-DF2 relaxation of a slab, 7 runs (120 to 143 atoms): 124 to 1,475 s each on 16 vCPUs (AMD EPYC, Intel Xeon).", "rev-vdW-DF2 single point on a slab, with a search for lower electronic states, 4 runs (120 to 143 atoms): 92 to 780 s each on 16 vCPUs (AMD EPYC, Intel Xeon).", "r²SCAN+rVV10 single point on a slab, with a search for lower electronic states, 2 runs (120 to 143 atoms): 231 to 1,402 s each on 16 vCPUs (AMD EPYC, Intel Xeon).", "optB88-vdW single point on a slab, with a search for lower electronic states, 2 runs (120 to 143 atoms): 150 to 421 s each on 16 vCPUs (AMD EPYC, Intel Xeon).", "RPBE single point on a slab, with a search for lower electronic states, 2 runs (120 to 143 atoms): 76 to 92 s each on 16 vCPUs (AMD EPYC, Intel Xeon).", "rev-vdW-DF2 force constants of an adsorbate by finite differences in the DFT code, 4 runs (143 atoms): 2,006 to 6,749 s each on 16 vCPUs (Intel Xeon)."]}